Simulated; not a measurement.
{"formula": "LaRhCu", "space_group": "P-6m2", "property": "relaxed structure and formation energy", "method": {"name": "r²SCAN", "program": "dft", "known_error": "On alloys and other crystals with few anions or none in our tests, it missed measured formation enthalpies by 0.05 eV per atom and volumes by 1.5% on average. Its competing phases and elements may have used any of our builds. Put on one zero, their energies agreed within 0.13 meV per atom in nine of ten, but about one magnetic run in fifty ended in another state."}, "notes": ["A learned potential took the relaxation's first steps, and DFT finished it. No distortion of lower symmetry was looked for, except any that an order of spins or orbitals brings, so the crystal may be unstable against one.", "The hull is built from a list of measured and predicted phases of these elements, in the same method. Most of those were relaxed by a learned potential and then loosely by DFT, which in a few left the potential's cell as it was.", "In our tests the cohesive energies of 22 transition metals missed by 0.4 eV per atom on average, and a compound carries its elements' errors in proportion.", "The states at the Fermi level are averaged over about 0.1 eV.", "The formation energy is relative to double hcp La, fcc Rh and fcc Cu."], "structure": {"cell": {"a": 4.276, "c": 3.97}, "sites": [["La", "1a", 0, 0, 0], ["Rh", "1d", "1/3", "2/3", 0.5], ["Cu", "1f", "2/3", "1/3", 0.5]], "relaxed_in": "r²SCAN", "before_relaxation": {"source": "a calculated one from the Alexandria database", "space_group": "P-6m2", "cell": {"a": 4.322, "c": 3.954}, "sites": [["La", "1a", 0, 0, 0], ["Rh", "1d", "1/3", "2/3", 0.5], ["Cu", "1f", "2/3", "1/3", 0.5]]}}, "values": {"formation_energy_eV_per_atom": -0.445, "energy_above_hull_meV_per_atom": 116, "cohesive_energy_eV_per_atom": 4.87, "band_gap_eV": 0.0, "states_at_fermi_level_per_eV_per_atom": 0.56, "unenhanced_sommerfeld_coefficient_mJ_per_K2_per_mol_of_atoms": 1.33, "density_g_per_cm3": 8.06, "volume_Å3_per_atom": 20.96, "magnetic_order": "none", "dimensions_of_bonding": 3, "is_polar": false, "nearest_neighbours_Å": {"Rh–Cu": 2.47, "La–Rh": 3.17}, "neighbours": {"La": "6 Rh at 3.17 Å, 6 Cu at 3.17 Å and 2 La at 3.97 Å", "Rh": "3 Cu at 2.47 Å and 6 La at 3.17 Å", "Cu": "3 Rh at 2.47 Å and 6 La at 3.17 Å"}, "shortest_distances_of_other_pairs_Å": {"Rh–Rh": 3.97, "Cu–Cu": 3.97}, "lowest_mixture_of_other_formulas": [{"formula": "LaRh", "space_group": "P6_3/mmc", "share_of_atoms": 0.5, "formation_energy_eV_per_atom": -0.812, "structure_is_from": "Alexandria"}, {"formula": "LaRhCu4", "space_group": "Cmmm", "share_of_atoms": 0.5, "formation_energy_eV_per_atom": -0.31, "structure_is_by_analogy": true}], "energy_above_that_mixture_meV_per_atom": 116}, "notes_on_the_results": {"notes": ["Another structure of this formula, one from Alexandria in space group Imma, lies 55 meV per atom below the crystal. That structure has a formation energy of −0.501 eV per atom and 18.3 Å³ per atom, and is listed with 6 atoms in its primitive cell. On its own mesh of k-points, that structure's gap is zero in r²SCAN.", "No lower state came from starting with parallel or opposed spins."]}, "run_times": {"relaxation_and_ground_state": ["The learned potential PET-MAD, first guess at the structure, which DFT may not use (3 atoms): 7 s on 4 vCPUs (AMD EPYC).", "r²SCAN single point, 10 runs: from 4 s (3 atoms, 576 k-points, light settings) to 50 s (6 atoms, 384 k-points, spin-polarised, light settings) on 4 vCPUs (Intel Xeon), summing to 2.7 min.", "r²SCAN relaxation (3 atoms, 810 k-points, 5 steps): 19 s on 4 vCPUs (Intel Xeon).", "r²SCAN relaxation (3 atoms, 4,352 k-points, 5 steps): 11 s on 16 vCPUs (Intel Xeon).", "r²SCAN single point with band energies (3 atoms, 810 k-points, bands at 263 k-points): 21 s on 4 vCPUs (Intel Xeon).", "Together these used 17 vCPU-minutes."]}}